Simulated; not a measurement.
{"formula": "ScGa3N4", "space_group": "Cm", "property": "point defect", "of": {"defect": "interstitial H"}, "method": {"name": "r²SCAN supercell at one k-point, searched from several starting structures in PBEsol, corrected for its size, and set against HSE06's band edges, with the energies of the states that are stable or nearly so from a larger supercell of 144 atoms", "program": "VASP 6.6.1, with our DFT code for the band edges and the permittivity, and pydefect 0.10.1 for the correction", "known_error": "Hydrogen's levels were 0.07 eV from measured ones on average in eight semiconductors, though in wide gaps it came out deep where a shallow state is also seen; formation energies were 0.5 eV off for Schottky and Frenkel pairs, nearly all in halides, and a like calculation of neutral oxygen vacancies was 0.8 eV off; those tests had no larger supercell."}, "notes": ["Charges from +1 to −1 were calculated, in a supercell of 72 atoms whose images lie 9.8 Å apart. There, at one mean-value k-point, away from Γ, VASP relaxed 29 defect structures with PBEsol, and then, with r²SCAN, the best at each charge that the defect held. A relaxation stops, often at its first step in the second functional, once it is predicted to gain under 4 meV more in the first or 8 meV in the second, and that gain is counted. One that runs out of steps may have up to 50 meV left. The size correction (after Kumagai and Oba) uses a static permittivity of 10.5 to 11.8 by axis.", "Only its likeliest places were calculated, so a lower one may have been missed. Only the nearest neighbours are listed, so longer bonds may be left out. HSE06 often makes so wide a gap too narrow, by a few tenths of an eV or, in the widest, by over 2 eV, so levels may lie further from one edge or both than is given, and one just inside the true gap may be missed. The edges' error also passes into the formation energies of charged states, and of those with a shallow or localised carrier.", "The remaining notes are on the crystal's structure and ground state.", "The gap in r²SCAN is typically 20 to 30% too narrow, by our tests."], "structure": {"cell": {"a": 11.922, "b": 3.263, "c": 5.664, "beta": 118.33}, "sites": [["Sc", "2a", 0, 0, 0], ["Ga", "2a", 0.2433, 0, 0.9038], ["Ga", "2a", 0.4974, 0, 0.4916], ["Ga", "2a", 0.7493, 0, 0.4161], ["N", "2a", 0.057, 0, 0.7067], ["N", "2a", 0.3067, 0, 0.3015], ["N", "2a", 0.5645, 0, 0.242], ["N", "2a", 0.8014, 0, 0.8011]], "relaxed_in": "r²SCAN", "starting_structure": "an ordered model of a disordered alloy, made by putting other elements into a structure from the Materials Project or the Crystallography Open Database and relaxing it with the learned potential PET-OMat"}, "values": {"host_band_gap_eV": 3.39, "stable_charges": [1, -1], "transition_levels": [{"charges": "+1/-1", "above_valence_band_eV": 2.74, "below_conduction_band_eV": 0.65}], "formation_energy_with_fermi_level_at_valence_band_top_eV": {"+1": -0.87, "-1": 4.61}, "formation_energy_with_fermi_level_in_mid_gap_eV": 0.83, "growth_for_these_energies": {"favours_the_defect": "most", "chemical_potentials_from_elements_at_0_K_eV": {"H": -0.71}, "in_equilibrium_with": ["H₂ gas at 1000 K and 1 bar"]}}, "ground_state": {"method": "r²SCAN", "program": "our DFT code", "energy_above_hull_meV_per_atom": 135, "magnetic_order": "none"}, "notes_on_the_results": {"notes": ["Aligned by the mean electrostatic potential, HSE06's valence-band top lies 0.54 eV below r²SCAN's, and its conduction-band bottom 0.28 eV above r²SCAN's, whose gap is 2.57 eV with the supercell's settings. Unless it is said below, a deep level stays put while those edges move, so its depth changes by that edge's shift.", "With r²SCAN, VASP also relaxed the states that are stable or nearly so in a larger supercell, of 144 atoms whose images lie 12.4 Å apart, and corrected them likewise. That changed their energies by −0.02 eV at +1, +0.01 eV at 0 and −0.02 eV at −1. The results include those changes, while the structures and any other state's energy are the first cell's. Counting from the valence-band top, the first cell alone gave (+1/−1) at 2.74 eV.", "The level (+1/−1) takes more than one electron at once (negative U), and there the charge 0 lies 0.63 eV higher by a hydrogen-like estimate.", "At a charge of +1, it has 1 N at 1.03 Å. At a charge of −1, it has 1 Ga at 1.89 Å and 2 Sc at 1.91 Å.", "H₂ is taken as no richer than at 1000 K and 1 bar, and all else is at 0 K. With the Fermi level less than 0.87 eV above the valence-band top its energy is below zero, so it would form until it had pushed the Fermi level back."]}, "run_times": {"this_property": ["Our DFT code, r²SCAN single point (8 atoms, 96 k-points): 5 s on 4 vCPUs (Intel Xeon 6975P-C).", "Our DFT code, HSE06 single point with band energies (8 atoms, 108 k-points, bands at 4 k-points): 42 s on 16 vCPUs (AMD EPYC).", "Our DFT code, r²SCAN single point with band energies (8 atoms, 225 k-points, bands at 4 k-points): 8 s on 4 vCPUs (AMD EPYC 9R45).", "Our DFT code, r²SCAN DFPT Γ-point phonons, permittivity and Born charges with their ground state (8 atoms, 160 k-points, further k-points of its own for the field's response): 17 s on 16 vCPUs (AMD EPYC).", "pydefect, finite-size charge corrections, 33 runs: 2 to 4 s each on 4 vCPUs (AMD EPYC), summing to 77 s.", "Its runs, timed or not, include those on the perfect crystal, and any on an element, but not those behind its hull of competing phases."]}}